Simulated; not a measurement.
{"formula": "CuGaGeTe4", "space_group": "I-4", "property": "second-order optical susceptibility", "method": {"name": "r²SCAN perturbation theory to third order, for the electrons at low frequency with the ions held, on the structure from r²SCAN+rVV10", "program": "The DFT code, with our own scripts for the figures over directions", "known_error": "In our tests on CdTe, ZnGeP₂, GaAs and ZnO, whose gaps in r²SCAN are under 1.5 eV, the largest entries were 1.2, 1.2, 1.35 and 3.2 times those measured with infrared light (ZnO's by Zu et al., arXiv:2304.14532), and a smaller entry was far rougher."}, "notes": ["The response has local fields but no excitons, and keeps r²SCAN's own gap, which is about 0.4 eV on its k-mesh, though a mesh can miss the band edges.", "d is half of χ⁽²⁾, in Voigt's notation with x, y and z along a, b and c. Symmetry, and Kleinman's at low frequency, gives the entries that aren't listed, and all change sign in the inverted crystal.", "A powder's d is Kurtz and Perry's root mean square over orientations, which ignores phase matching. The largest d is a size, without its sign.", "Copper's filled 3d levels lie too high in r²SCAN, which often makes the gap far too narrow, so the electrons' response may be several times too large.", "If spin–orbit coupling, which this response leaves out, makes the real gap narrower than r²SCAN's is without it, the electrons' response is probably larger, and if it closes or inverts the gap these values don't hold.", "The remaining notes are on the crystal's structure and ground state.", "r²SCAN+rVV10 puts Cu's and Ag's filled d levels too high, so such a compound's gap is typically 0.6 to 1.1 eV too narrow, and can close.", "With spin–orbit coupling a gap in r²SCAN+rVV10 is usually too narrow, so it needn't be nearer the real one than the gap without."], "values": {"powder_d_pm_per_V": 280, "largest_d_with_pump_and_harmonic_polarised_alike_pm_per_V": 383, "light_polarised_for_that_d": "at θ = 55° from z and φ = 36° from x", "d_pm_per_V": {"d14": -317, "d31": -98.7}, "refractive_indices_for_light_polarised": {"across c": 3.614, "along c": 3.585}, "miller_ratio_pm_per_V": 0.163}, "structure": {"cell": {"a": 5.891, "c": 11.668}, "sites": [["Cu", "2a", 0, 0, 0], ["Ga", "2c", 0, 0.5, 0.25], ["Ge", "2b", 0, 0, 0.5], ["Te", "8g", 0.2271, 0.2667, 0.868]], "relaxed_in": "r²SCAN+rVV10", "starting_structure": "a calculated one, made by putting other elements into a structure from the Materials Project or the Crystallography Open Database and relaxing it with the learned potential PET-OMat"}, "ground_state": {"method": "r²SCAN+rVV10", "program": "dft", "energy_above_hull_meV_per_atom": 0, "magnetic_order": "none"}, "notes_on_the_results": {"notes": ["Miller's ratio is the powder's d over the cube of the mean linear susceptibility. The run bounds its own numerical error at 0.37 pm/V in an entry of d."]}, "run_times": {"this_property": ["r²SCAN DFPT Raman tensors and χ⁽²⁾ with their ground state (7 atoms, 4×4×4 k-mesh, 12×12×12 k-mesh for the density and further k-points of its own for the field's response): 10 min on 16 vCPUs (AMD EPYC)."]}}